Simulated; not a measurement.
{"material": "amorphous ZrO₂", "defect": "Te in place of Zr", "method": "These results are calculated by density functional theory, in the hybrid HSE06 unless a key names another functional. The film is modelled by 6 periodic cells, with no surface, which were chosen from 12 for a low energy and a wide gap. First the learned potential PET-MAD-S 1.6 quenched them from the melt at about 70 K/ps, with springs to keep hot anions from pairing. r²SCAN then aged each by keeping whichever of over 100 local disturbances lowered it, and r²SCAN+rVV10 relaxed it to zero stress. Plain r²SCAN then relaxed its atoms once more. Each site is a random Zr atom of a cell. The film only relaxes about the defect, and isn't melted or annealed with it, so an impurity that was there during growth may be bonded otherwise. Our plane-wave PAW DFT code relaxed each charge at fixed volume and spin, first in r²SCAN (500 eV) from distorted starts and from the neighbouring charges' structures, and then in HSE06 (450 eV) from the best of those, at Γ. Spin–orbit coupling and zero-point motion are left out. Charged cells have Kumagai and Oba's correction, and vertical levels that of Gake et al., both in our own code, with the film's dielectric constants from perturbation theory in r²SCAN, at Γ in one to three of its cells.", "known_error": "In our tests, mostly on vacancies, H and main-group guests in oxides and nitrides, a site's thermodynamic level in HSE06 moved by 0.05 eV in VASP at the same structures (root mean square), by 0.2 in a cell four times as large, and by 0.2 with 60% more starts, which moved a mean of six sites by 0.1. Most hardly moved, and a few by 1 eV or more. Those starts moved HSE06's vertical levels by 0.4 eV, and formation energies in both HSE06 and r²SCAN by 0.2, apart from two sites in Si₃N₄. Where we compared them, HSE06's gaps of such cells lay from about 1.5 eV under measured ones (SiO₂ and AlN) to about 1 over (Nb₂O₅), so whether a level near an edge is in a real film's gap isn't settled.", "check_against_measurements": "In HSE06, eleven vertical levels in amorphous oxides were 0.9 eV from measured absorption, photoemission and detrapping energies (root mean square), which misses our bar of 0.6, though an absorption also has the attraction that these leave out. The error in a change was 1.2 eV, against 2.1 for predicting none. HSE06's thermodynamic levels in two silicate glasses failed against redox potentials in melts: under 80% of pairs were in order, and changes were worse than predicting none. A melt compensates each charge and these cells don't, and the errors follow the defect's charge, by about 1 eV for each unit.", "definitions": "A level is the Fermi level at which two relaxed charges are equal in energy, whatever barrier lies between them. A vertical level keeps the atoms of its first charge, and has no attraction between electron and hole. Each method's edges are its own highest filled and lowest empty levels of the same cell with nothing added. They can be tail states, and they and the film's own traps can lie on the miscoordinated atoms that a fast quench leaves. U is the level at which a charge gains an electron less that at which it loses one. It is given only at sites where every carrier is on or beside the defect, and the spin on the Te changes in both steps with no bond between anions made or broken, so its mean needn't be the difference of the mean levels. A carrier counts as spread if under about half of it lies in a sphere of 15 atoms' volume. So small a cell can't hold a shallow, hydrogen-like state. A state with no unpaired electron is spin-restricted. Each method has its own state of each charge, which is the lowest that it found, except that one with a spread carrier has to be 0.7 eV lower to count, and one with a carrier trapped elsewhere 0.5 eV. Charges that weren't tried can be lower, as the film itself can trap further carriers. A bond is any contact within 0.45 Å of the covalent radii's sum that no third atom bridges at over 80°. Formation energies have the Fermi level at the method's own valence edge, and exchange atoms with trigonal Te and ω-Zr. They leave out what the glass itself gained, where undoing the defect shows a gain. If the Te held all the change, its formal valence would be the charge plus 4. An atom's spin or share is that in its Voronoi cell.", "charges_tried": ["+2", "+1", "0", "−1"], "site": "6 of 6", "place_angstrom": [2.97, 1.64, 6.38], "bonds_of_the_Zr_that_was_there_in_r2scan": "O at 2.03, O at 2.06, O at 2.08, O at 2.17, O at 2.19, O at 2.35, O at 2.59, O at 2.66 Å", "the_host_cells_atoms_by_number_of_bonds_in_r2scan": {"O": {"2": 3, "3": 46, "4": 23}, "Zr": {"5": 1, "6": 15, "7": 19, "8": 1}}, "structure_before_relaxing_made_from_the_r2scan_host": {"lattice_angstrom": [[10.994, 0.081, 0.074], [0.081, 10.905, 0.126], [0.074, 0.126, 11.398]], "positions_angstrom": {"O1": [4.86, 6.27, 2.72], "O2": [1.33, 9.78, 9.16], "O3": [1.56, 4.63, 2.19], "O4": [8.63, 9.08, 5.44], "O5": [1.15, 8.59, 0.86], "O6": [3.17, 3.55, 7.18], "O7": [1.29, 1.63, 1.76], "O8": [3.25, 0.79, 4.55], "O9": [8.78, 1.88, 11.35], "O10": [1.94, 6.89, 8.3], "O11": [4.23, 0.2, 7.14], "O12": [4.74, 4.0, 4.58], "O13": [1.36, 8.25, 5.72], "O14": [10.68, 7.02, 3.38], "O15": [9.12, 9.49, 0.29], "O16": [6.85, 5.17, 5.95], "O17": [9.93, 2.84, 2.06], "O18": [4.96, 5.86, 8.53], "O19": [7.55, 9.6, 9.31], "O20": [2.74, 5.62, 5.71], "O21": [7.05, 10.8, 6.62], "O22": [7.15, 7.21, 10.56], "O23": [6.08, 8.7, 4.34], "O24": [2.41, 1.27, 8.63], "O25": [8.53, 10.79, 3.04], "O26": [8.61, 3.41, 7.22], "O27": [5.68, 0.13, 3.44], "O28": [7.58, 5.42, 1.07], "O29": [0.25, 1.06, 4.26], "O30": [7.29, 3.99, 10.38], "O31": [9.87, 10.48, 9.27], "O32": [3.7, 9.11, 5.3], "O33": [3.99, 8.4, 8.26], "O34": [10.1, 6.32, 1.08], "O35": [4.88, 6.81, 5.82], "O36": [9.74, 4.17, 11.08], "O37": [2.22, 6.03, 0.09], "O38": [5.79, 3.35, 7.77], "O39": [5.4, 1.76, 5.48], "O40": [8.26, 4.4, 3.23], "O41": [3.13, 10.69, 11.05], "O42": [10.56, 3.95, 4.82], "O43": [4.65, 7.76, 10.76], "O44": [3.84, 3.52, 2.21], "O45": [0.65, 4.57, 8.17], "O46": [1.56, 3.14, 10.99], "O47": [7.77, 1.54, 8.84], "O48": [0.28, 0.12, 0.01], "O49": [0.97, 2.34, 6.91], "O50": [8.19, 2.13, 5.07], "O51": [9.76, 0.25, 6.69], "O52": [10.43, 7.45, 10.1], "O53": [6.68, 10.76, 0.66], "O54": [9.17, 5.47, 8.89], "O55": [4.88, 5.27, 11.4], "O56": [10.93, 6.08, 6.26], "O57": [7.51, 7.74, 2.2], "O58": [3.2, 4.48, 9.71], "O59": [2.13, 3.36, 4.54], "O60": [9.99, 8.19, 7.39], "O61": [2.49, 6.91, 3.2], "O62": [8.65, 6.5, 4.8], "O63": [4.62, 2.54, 10.69], "O64": [10.85, 9.64, 4.29], "O65": [10.77, 2.22, 9.39], "O66": [2.59, 9.57, 2.97], "O67": [6.43, 2.47, 2.07], "O68": [5.2, 10.3, 9.78], "O69": [3.85, 0.82, 1.68], "O70": [1.78, 10.8, 6.7], "O71": [5.13, 8.7, 1.71], "O72": [6.96, 8.06, 7.41], "Zr73": [1.81, 3.17, 8.94], "Zr74": [4.86, 4.76, 6.45], "Zr75": [8.81, 6.31, 2.68], "Zr76": [0.59, 2.77, 3.28], "Zr77": [10.78, 2.15, 0.3], "Zr78": [8.27, 11.0, 10.63], "Zr79": [2.06, 10.68, 1.35], "Zr80": [8.59, 9.63, 7.56], "Zr81": [4.85, 0.69, 11.36], "Zr82": [5.99, 8.37, 9.26], "Zr83": [1.09, 4.3, 6.12], "Zr84": [8.92, 3.3, 9.26], "Zr85": [1.01, 6.73, 1.73], "Zr86": [5.31, 10.55, 5.5], "Zr87": [1.74, 10.13, 4.79], "Zr88": [10.83, 6.56, 8.28], "Zr89": [9.38, 0.24, 4.6], "Zr90": [4.16, 8.17, 3.35], "Zr91": [8.58, 4.17, 5.24], "Zr92": [4.9, 2.08, 3.3], "Zr93": [6.91, 7.29, 5.61], "Zr94": [7.09, 1.93, 6.89], "Zr95": [8.93, 6.11, 10.81], "Zr96": [6.99, 9.75, 2.47], "Zr97": [0.28, 0.51, 7.99], "Zr98": [10.95, 9.33, 10.79], "Zr99": [10.35, 7.87, 5.25], "Zr100": [8.01, 3.36, 1.32], "Zr101": [3.33, 10.3, 8.94], "Zr102": [2.94, 4.11, 0.49], "Zr103": [3.01, 7.53, 6.56], "Zr104": [3.26, 4.99, 3.58], "Zr105": [5.44, 4.09, 9.67], "Zr106": [3.37, 6.56, 9.74], "Zr107": [5.81, 6.78, 0.9], "Te108": [2.97, 1.64, 6.38]}}, "gap_in_hse06_ev": 5.24, "gap_in_r2scan_ev": 4.07, "levels": [{"charges": "+2/+1", "above_valence_edge_in_hse06_ev": 2.62, "below_conduction_edge_in_hse06_ev": 2.62, "above_valence_edge_in_r2scan_ev": 1.72}, {"charges": "+1/0", "above_valence_edge_in_hse06_ev": 1.71, "below_conduction_edge_in_hse06_ev": 3.53, "above_valence_edge_in_r2scan_ev": 0.99}, {"charges": "0/−1", "above_valence_edge_in_hse06_ev": 4.5, "below_conduction_edge_in_hse06_ev": 0.74, "above_valence_edge_in_r2scan_ev": 3.64}, {"charges": "+2/0", "above_valence_edge_in_hse06_ev": 2.17, "below_conduction_edge_in_hse06_ev": 3.07, "above_valence_edge_in_r2scan_ev": 1.35}], "vertical_levels": [{"from_charge": "+2", "to_charge": "+1", "above_valence_edge_in_hse06_ev": 4.52, "below_conduction_edge_in_hse06_ev": 0.72}, {"from_charge": "+1", "to_charge": "+2", "above_valence_edge_in_hse06_ev": 0.82, "below_conduction_edge_in_hse06_ev": 4.42}, {"from_charge": "+1", "to_charge": "0", "above_valence_edge_in_hse06_ev": 3.17, "below_conduction_edge_in_hse06_ev": 2.07}, {"from_charge": "0", "to_charge": "+1", "above_valence_edge_in_hse06_ev": 0.46, "below_conduction_edge_in_hse06_ev": 4.78}, {"from_charge": "−1", "to_charge": "0", "above_valence_edge_in_hse06_ev": 2.52, "below_conduction_edge_in_hse06_ev": 2.72}], "u_by_charge_in_hse06_ev": {"+1": -0.91, "0": 2.79}, "states_in_hse06": [{"charge": "+2", "unpaired_electrons": 0, "lowest_of_the_charges_tried_at_fermi_levels": "below 2.17 eV", "formation_energy_in_r2scan_ev": 5.71, "correction_included_in_hse06_ev": 0.36, "bonds_of_the_added_Te": "O at 1.88, O at 1.89, O at 1.90, O at 1.94, O at 1.95, O at 2.05 Å", "unpaired_electrons_tried_in_either_method": [0], "starts": {"HSE06": 1, "r²SCAN": 8}, "largest_force_ev_per_angstrom": 0.022, "relaxed_positions_of_atoms_that_moved_over_0.15_angstrom": {"O6": [3.22, 3.25, 7.02], "O8": [3.09, 1.01, 4.81], "O11": [4.23, 0.39, 7.16], "O25": [8.4, 10.76, 3.19], "O27": [5.47, 0.07, 3.36], "O39": [5.64, 1.7, 5.3], "O49": [1.0, 2.23, 6.8], "O59": [2.04, 3.53, 4.4], "O70": [1.83, 10.71, 6.83], "Zr97": [0.2, 0.41, 8.12], "Te108": [2.77, 1.47, 6.6]}}, {"charge": "+1", "unpaired_electrons": 1, "carriers": "on or beside the defect", "formation_energy_in_r2scan_ev": 7.42, "correction_included_in_hse06_ev": 0.1, "bonds_of_the_added_Te": "O at 1.98, O at 1.99, O at 2.01, O at 2.06, O at 2.15, O at 2.17 Å", "atoms_with_most_spin": [{"atom": "O6", "spin": 0.28, "from_the_added_atom_angstrom": 2.2, "bonds": "Te at 2.17, Zr at 2.25, Zr at 2.27, Zr at 2.39 Å"}, {"atom": "Te108", "spin": 0.23}, {"atom": "O8", "spin": 0.21, "from_the_added_atom_angstrom": 2.0, "bonds": "Te at 2.01, Zr at 2.26, Zr at 2.50, Zr at 2.56 Å"}, {"atom": "O11", "spin": 0.11, "from_the_added_atom_angstrom": 2.0, "bonds": "Te at 1.98, Zr at 2.18, Zr at 2.18 Å"}], "unpaired_electrons_tried_in_either_method": [1], "starts": {"HSE06": 1, "r²SCAN": 12}, "largest_force_ev_per_angstrom": 0.045, "relaxed_positions_of_atoms_that_moved_over_0.15_angstrom": {"O27": [5.52, 0.05, 3.35], "O39": [5.61, 1.69, 5.31], "O59": [2.06, 3.48, 4.44], "Te108": [2.86, 1.54, 6.5]}}, {"charge": "0", "unpaired_electrons": 0, "carriers": "on or beside the defect", "lowest_of_the_charges_tried_at_fermi_levels": "above 2.17 eV and below 4.50 eV", "formation_energy_in_r2scan_ev": 8.42, "bonds_of_the_added_Te": "O at 1.98, O at 1.98, O at 2.01, O at 2.22, O at 2.30 Å", "unpaired_electrons_tried_in_either_method": [0, 2], "starts": {"HSE06": 1, "r²SCAN": 20}, "largest_force_ev_per_angstrom": 0.01, "relaxed_positions_of_atoms_that_moved_over_0.15_angstrom": {"O6": [2.99, 3.96, 7.31], "O20": [2.73, 5.73, 5.56], "O27": [5.55, 0.0, 3.33], "O35": [4.88, 6.8, 5.97], "O39": [5.58, 1.64, 5.31], "O45": [0.49, 4.51, 8.19], "O59": [2.05, 3.47, 4.46], "O63": [4.74, 2.43, 10.61]}}, {"charge": "−1", "unpaired_electrons": 1, "carriers": "on or beside the defect", "lowest_of_the_charges_tried_at_fermi_levels": "above 4.50 eV", "formation_energy_in_r2scan_ev": 12.05, "correction_included_in_hse06_ev": 0.04, "bonds_of_the_added_Te": "O at 1.97, O at 1.97, O at 2.43 Å", "atoms_with_most_spin": [{"atom": "Te108", "spin": 0.56}], "other_minima": [{"uncorrected_energy_over_this_in_hse06_ev": 0.19, "unpaired_electrons": 1}], "unpaired_electrons_tried_in_either_method": [1], "starts": {"HSE06": 2, "r²SCAN": 19}, "largest_force_ev_per_angstrom": 0.036, "relaxed_positions_of_atoms_that_moved_over_0.15_angstrom": {"O6": [2.94, 3.86, 7.33], "O27": [5.59, -0.03, 3.26], "O38": [5.7, 3.26, 7.67], "O39": [5.72, 1.64, 5.19], "O45": [0.5, 4.57, 8.29], "O49": [0.71, 2.41, 7.05], "O63": [4.73, 2.41, 10.54], "O70": [1.77, 10.56, 6.84], "Zr86": [5.44, 10.51, 5.38], "Te108": [3.28, 1.72, 6.23]}}]}